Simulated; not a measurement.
{"formula": "Mg7Si4O14(OH)2", "space_group": "C2", "property": "relaxed structure and ground state", "method": {"name": "vdW-DF2", "program": "VASP 6.6.1", "in_general": "The crystal is relaxed with density functional theory in VASP, a plane-wave PAW code, using vdW-DF2, a nonlocal van der Waals functional, with spin. DFT starts from a learned potential's guess (PET-MAD or PET-OMat) where that lies near the starting structure, and from the starting structure too where the guess goes far. A few collinear magnetic orders are tried wherever a moment survives, and the relaxation keeps the starting symmetry unless such an order lowers it. All this is at 0 K, for perfectly ordered crystals, without zero-point energy, spin–orbit coupling or a Hubbard U. VASP gives the energies, forces and stresses, and our own optimiser moves the atoms and the cell, with the stress corrected for the finite cutoff.", "caveats": ["Real hydrous wadsleyite has its Mg vacancies mostly on one site, at random, with H on the O beside them. This is an ordered model of it."]}, "values": {"volume_Å3_per_atom": 9.85, "density_g_per_cm3": 3.14, "formation_energy_eV_per_atom": -2.849, "band_gap_eV": 4.3, "least_direct_gap_eV": 4.3, "magnetic_order": "none"}, "structure": {"cell": {"a": 10.393, "b": 11.831, "c": 5.771, "beta": 126.35}, "sites": [["Mg", "2a", 0, 0, 0], ["Mg", "2a", 0, 0.2704, 0], ["Mg", "2b", 0, -0.0087, 0.5], ["Mg", "4c", 0.22, 0.6356, 0.9797], ["Mg", "4c", 0.2252, 0.3794, -0.0558], ["H", "4c", 0.0638, 0.1679, 0.4059], ["Si", "4c", 0.1374, 0.5065, 0.3823], ["Si", "4c", 0.1351, 0.7622, 0.39], ["O", "4c", 0.0114, 0.4022, 0.2517], ["O", "4c", 0.0065, 0.8698, 0.256], ["O", "4c", 0.02, 0.1285, 0.7711], ["O", "4c", 0.0354, 0.6341, 0.2888], ["O", "4c", 0.2485, 0.5087, 0.2596], ["O", "4c", 0.2507, 0.5093, 0.7429], ["O", "4c", 0.2403, 0.7558, 0.2628], ["O", "4c", 0.2484, 0.7609, 0.7503]], "relaxed_in": "vdW-DF2", "starting_structure": "a guess, made by putting two H in place of one Mg in eight in wadsleyite from the Crystallography Open Database", "before_relaxation": {"space_group": "C2", "cell": {"a": 10.033, "b": 11.438, "c": 5.7, "beta": 124.62}, "sites": [["Mg", "2a", 0, 0, 0], ["Mg", "2a", 0, 0.245, 0], ["Mg", "2b", 0, 0, 0.5], ["Mg", "4c", 0.2203, 0.6225, 0.9703], ["Mg", "4c", 0.25, 0.3725, 0], ["H", "4c", 0.0591, 0.1629, 0.3849], ["Si", "4c", 0.1331, 0.4923, 0.3831], ["Si", "4c", 0.1331, 0.7527, 0.3831], ["O", "4c", 0.0054, 0.3827, 0.2554], ["O", "4c", 0.0054, 0.8623, 0.2554], ["O", "4c", 0.0331, 0.1225, 0.7831], ["O", "4c", 0.0331, 0.6225, 0.2831], ["O", "4c", 0.2425, 0.4951, 0.2538], ["O", "4c", 0.2425, 0.4951, 0.7312], ["O", "4c", 0.2425, 0.7499, 0.2538], ["O", "4c", 0.2425, 0.7499, 0.7312]]}}, "notes_on_the_results": {"notes": ["Relaxed Mg₇Si₄O₁₄(OH)₂: space group C2, 29 atoms in the primitive cell, 9.85 Å³ per atom, 3.14 g/cm³", "Neighbours: Mg1 and Mg3 have 6 O at 2.04 to 2.18 Å [MgO₆ octahedron, angles 82 to 99°]. Mg2, Mg4 and Mg5 have 6 O at 2.03 to 2.36 Å [MgO₆ octahedron, uneven bonds, angles 79 to 110°]. H has 1 O at 0.98 Å, and faces 1 O at 2.07 Å (O–H···O 169°). Si1 and Si2 have 4 O at 1.62 to 1.74 Å [SiO₄ tetrahedron, angles 103 to 113°]. O1 and O7 have 1 Si at 1.62 to 1.64 Å and 2 Mg at 2.03 to 2.08 Å. O2, O5, O6 and O8 have 1 Si at 1.67 to 1.68 Å and 3 Mg at 2.04 to 2.36 Å. O3 has 1 H at 0.98 Å and 4 Mg (1 at 2.10, 2 at 2.18 and 1 at 2.22 Å). O4 has 2 Si at 1.73 and 1.74 Å (122° apart) and 1 Mg at 2.14 Å. The shortest Mg–Mg distance is 2.85 Å, Si–Si 3.03 Å and Mg–Si 3.18 Å.", "DFT ends in this structure both from the starting structure and from a learned potential's guess.", "Formation energy: −2.849 eV per atom, from hcp Mg (space group P6_3/mmc), H₂ molecules, Si (space group Fd-3m) and O₂ molecules.", "Magnetism: no moments survive from a start with parallel spins.", "Band gap (vdW-DF2): 4.30 eV, direct, at Γ."]}, "run_times": {"this_calculation": ["The learned potential PET-MAD, first guess at the structure, which DFT may not use (29 atoms): 25 s on 4 vCPUs (AMD EPYC).", "VASP, vdW-DF2 single point, 3 runs (29 atoms): from 63 s (24 k-points, spin-polarised, light settings) to 3.5 min (72 k-points) on 32 vCPUs (AMD EPYC), summing to 6.1 min.", "The learned potential PET-OMat, finite-difference Hessian to precondition DFT's relaxation, 2 runs (29 atoms): 25 to 26 s each on 4 vCPUs (AMD EPYC).", "VASP, vdW-DF2 relaxation, 2 runs (29 atoms): 4.0 min (24 k-points, 4 steps) and 5.2 min (12 k-points, 7 steps) on 32 vCPUs (AMD EPYC).", "VASP, vdW-DF2 single point with band energies (29 atoms, 36 k-points, bands at 88 k-points): 3.0 min on 32 vCPUs (AMD EPYC).", "Together these used 9.8 vCPU-hours."]}}